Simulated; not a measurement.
{"formula": "Y6Co2Au", "space_group": "Immm", "property": "orbital make-up of the electronic states", "method": {"name": "r²SCAN, with Löwdin's projections of the states", "program": "our DFT code", "known_error": "In our tests on 61 crystals, our DFT code and VASP agreed within 0.05 eV on a centre and 1 point on a share nine times in ten, but another choice of orbitals often changes a share by 10 to 60% of itself, and typically moves a centre by 0.1 eV, or by 0.3 for an early metal's d and 0.7 for a metal's p."}, "notes": ["Our DFT code projects the states on free atoms' orbitals, made orthogonal by Löwdin's method, and our own script averages over energy, so counts and shares are approximate.", "A shell's centre is the mean energy of the middle 80% of its filled states, over all its element's atoms, and its marks are the means around their 10% and 90% points. Its count includes its share of the bonds, so a formally empty shell has one too.", "Energies are from the Fermi level, and states are counted down to −12 eV, or −17 for Y 4d. A shell may have gaps between its marks, so its centre is a mean and needn't be a level. Weight in a distant band can pull a mark far out, and the centre too.", "Densities of states are of both spins, and are converged to about 5%, except beside narrow peaks and in dips. Those at the Fermi level are averaged over about 0.1 eV, so beside a steep edge they take in its tail.", "The rest of the states lies in shells that aren't named, such as most elements' outer s, or in no orbital, as between the atoms. Most metals' empty p shells aren't projected on, so their neighbours' counts and shares take in part of that weight.", "The d shell of Y is wide enough to take in part of the neighbours' states, so its weight in the filled states and at the Fermi level can be too high.", "These states are calculated without spin–orbit coupling, which would split Au 5d.", "The remaining notes are on the crystal's structure and ground state.", "r²SCAN puts the magnetic metals Cr, Fe and Co too low in energy beside many of their compounds, so one that has been made can seem unstable, most of all where that element is among its competing phases.", "r²SCAN can give a metal moments that are too large, or that the real one lacks, and can choose the wrong order."], "structure": {"cell": {"a": 9.37, "b": 9.673, "c": 9.797}, "sites": [["Y", "8l", 0, 0.2943, 0.2201], ["Y", "8m", 0.2067, 0, 0.1783], ["Y", "8n", 0.2922, 0.316, 0], ["Co", "4g", 0, 0.1156, 0], ["Co", "4i", 0, 0, 0.3892], ["Au", "2b", 0, 0.5, 0.5], ["Au", "2d", 0.5, 0, 0.5]], "relaxed_in": "r²SCAN", "starting_structure": "a calculated one from the Alexandria database"}, "values": {"filled_shells": {"Y 4d": {"electrons_per_atom": 2.1, "centre_eV": -1.46, "lower_mark_eV": -3.7, "upper_mark_eV": -0.2}, "Co 3d": {"electrons_per_atom": 7.9, "centre_eV": -1.92, "lower_mark_eV": -3.1, "upper_mark_eV": -0.7}, "Au 5d": {"electrons_per_atom": 9.6, "centre_eV": -4.77, "lower_mark_eV": -5.3, "upper_mark_eV": -4.2}}, "states_at_the_fermi_level_per_eV_per_atom": 0.72, "mean_states_per_eV_per_atom_in_ranges_from_the_fermi_level": {"−1.5 to 0 eV": 1.0, "−0.3 to 0 eV": 0.86, "0 to 0.3 eV": 0.84, "0 to 1.5 eV": 1.13}, "shares_at_the_fermi_level_percent": {"Y 4d": 67, "Co 3d": 11, "Au 5d": 1, "the rest": 21}, "states_at_the_fermi_level_per_eV_per_atom_of_its_element": {"Y 4d": 0.73, "Co 3d": 0.37, "Au 5d": 0.06}}, "ground_state": {"method": "r²SCAN", "program": "our DFT code", "energy_above_hull_meV_per_atom": 40, "magnetic_order": "ferrimagnetic"}, "notes_on_the_results": {"notes": ["Within 1.5 eV of the Fermi level the density of states, per eV and atom and averaged over about 0.1 eV, is highest (1.59) at the upper end of that range. Within 1.5 eV of the Fermi level it is lowest (0.67) at +0.50 eV."]}, "run_times": {"this_property": ["Our DFT code, r²SCAN single point with density of states (18 atoms, 6×6×6 k-mesh, 10×10×10 k-mesh for the density of states, spin-polarised): 5.2 min on 16 vCPUs (Intel Xeon)."]}}